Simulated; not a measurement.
{"formula": "Ag3SbSe2S2", "space_group": "C2", "property": "point defect", "of": {"defect": "Ag vacancy", "site": ["Ag", "4c", 0.2191, 0.3434, 0.2694]}, "method": {"name": "HSE06 supercell at one k-point, with the atoms held where r²SCAN+rVV10 left them after a search in PBEsol, and corrected for its size", "program": "VASP 6.6.1, with our DFT code for the band gap and the permittivities, our DFT code for the step to the valence-band top, and pydefect 0.10.1 for the correction", "known_error": "This sort of defect wasn't checked systematically, but donors' levels deeper than 0.1 eV were 0.3 eV from measured ones on average, and anion vacancies' 0.5 eV. Any check of this hybrid's levels against measurement, here or in the notes, used r²SCAN's step from the supercell's highest filled level to the valence-band top. None was repeated with the hybrid's own step, which is used here. That step is calculated in our DFT code, and is taken to be the same in VASP."}, "notes": ["The remaining notes are on the crystal's structure and ground state.", "r²SCAN+rVV10 puts Cu's and Ag's filled d levels too high, so such a compound's gap is typically 0.6 to 1.1 eV too narrow, and can close."], "caution": "Some of these results are doubtful; see the notes after them.", "values": {"host_band_gap_eV": 1.08, "stable_charges": [0, -1], "transition_levels": [{"charges": "0/-1", "above_valence_band_eV": null, "below_conduction_band_eV": null}]}, "structure": {"cell": {"a": 12.639, "b": 5.698, "c": 6.149, "beta": 118.61}, "sites": [["Ag", "2a", 0, 0, 0], ["Ag", "4c", 0.2191, 0.3434, 0.2694], ["Sb", "2b", 0, 0.4438, 0.5], ["Se", "4c", 0.1435, 0.169, 0.8354], ["S", "4c", 0.1099, 0.6717, 0.3511]], "relaxed_in": "r²SCAN+rVV10", "starting_structure": "a calculated one from the Open Quantum Materials Database"}, "ground_state": {"method": "r²SCAN+rVV10", "program": "our DFT code", "energy_above_hull_meV_per_atom": 42, "magnetic_order": "none"}, "notes_on_the_results": {"notes": ["Charges from +1 to −1 were calculated, in a supercell of 48 atoms whose images lie 10.7 Å apart. There, at one mean-value k-point, away from Γ, VASP relaxed eight defect structures with PBEsol, and then, with r²SCAN+rVV10, the best at each charge that the defect held. A relaxation stops, often at its first step in the second functional, once it is predicted to gain under 4 meV more in the first or 8 meV in the second, and that gain is counted. One that runs out of steps may have up to 50 meV left. The size correction (after Kumagai and Oba) uses a static permittivity of 10.7 to 14.6 by axis. Of two sites it is on the one that is lowest at a charge of −1, by 0.19 eV in PBEsol. Its other charges were started only there, and on another site its levels may differ.", "VASP then ran HSE06 on two of the defect's structures and on the perfect cell, with the atoms held. Those are the states that were stable in r²SCAN or might become so, and the hybrid hasn't tested any other charge. The valence-band top is the perfect cell's highest level, moved by HSE06's own step from its k-point to the true top, and the gap of 1.1 eV is HSE06's by our DFT code. These values leave out spin–orbit coupling, which hardly changes the ground state's gap. The step from the perfect cell's highest filled level to the valence-band top is 0.35 eV, by two HSE06 runs in our DFT code on r²SCAN+rVV10's structures: the perfect supercell at its one k-point, and the crystal's own cell on a k-mesh. Having only one k-point shifts that level, usually downwards through the exact exchange, and counting the step from it cancels that error.", "A carrier is widely spread in the hybrid. In so small a cell its exchange with itself and the size correction then make its level too deep, so that isn't settled. In our tests such acceptors came out 0.15 to 0.35 eV deeper than measured.", "As the Fermi level rises through the gap, the defect's charge goes from 0 to −1. (0/−1) isn't settled, and came out 0.04 eV above the valence-band top and 1.04 eV below the conduction-band bottom. No positive state was found to be stable in the gap.", "Counting from the valence-band top, the study from r²SCAN+rVV10's energies, in the same gap, has (0/−1) shallow, about 0.034 eV from the valence-band top by a hydrogen-like model.", "At a charge of −1, its 2 nearest S (at first 2.51 Å away) move about 0.2 Å inwards, and its 2 nearest Se (at first 2.57 to 2.82 Å away) move by 0.2 to 0.4 Å inwards. At a charge of 0, with one unpaired electron and 41% of the atoms' spin on two Se and one Ag, its 2 nearest S (at first 2.51 Å away) move about 0.25 Å inwards, and its 2 nearest Se (at first 2.57 to 2.82 Å away) move by 0.2 to 0.5 Å inwards.", "At a charge of 0 a carrier has a wide orbital, which in so small a cell gains up to 0.11 eV too much by exchange with itself, so it may be bound that much less.", "The remaining notes are on the crystal's structure and ground state.", "The crystal's relaxation moved far from the starting structure."]}, "run_times": {"this_property": ["Our DFT code, r²SCAN single point, 2 runs (8 atoms): 22 s (200 k-points) and 46 s (48 k-points) on 4 vCPUs.", "Our DFT code, r²SCAN single point with band energies (8 atoms, 120 k-points, bands at 172 k-points): 19 s on 16 vCPUs (AMD EPYC).", "Our DFT code, r²SCAN single point with band energies (8 atoms, 120 k-points, bands at 5 k-points): 25 s on 4 vCPUs (AMD EPYC).", "Our DFT code, HSE06 single point with band energies (8 atoms, 75 k-points, bands at 2 k-points): 96 s on 16 vCPUs (AMD EPYC).", "Our DFT code, r²SCAN single point with band energies (8 atoms, 5×5×5 k-mesh, bands at 4 k-points): 16 s on 4 vCPUs (AMD EPYC).", "Our DFT code, r²SCAN DFPT Γ-point phonons, permittivity and Born charges with their ground state (8 atoms, 200 k-points, further k-points of its own for the field's response): 2.3 min on 16 vCPUs (AMD EPYC).", "pydefect, finite-size charge corrections, 8 runs: 2 to 4 s each on 4 vCPUs (AMD EPYC), summing to 23 s.", "Our DFT code, HSE06 single point of the perfect supercell for the step to the valence-band top (48 atoms, 1 k-point): 13 s on 16 vCPUs (Intel Xeon).", "Our DFT code, HSE06 single point with band edges for the step to the valence-band top (8 atoms, 125 k-points): 15 s on 16 vCPUs (Intel Xeon).", "Its runs, timed or not, include those on the perfect crystal, and the semilocal search for the defect's structures."]}}